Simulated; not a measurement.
{"formula": "Mg3Al2Se6", "space_group": "R3", "property": "lattice thermal conductivity", "of": {"temperature_K": 600}, "method": {"name": "the phonons' Boltzmann equation with three-phonon, four-phonon and isotope scattering, and wave-like tunnelling between branches, on forces from r²SCAN+rVV10", "program": "The DFT code, phono3py 4.13 and FourPhonon 1.3, with our own scripts for the force constants", "known_error": "In our test of r²SCAN near 300 K on 44 crystals that are bonded in three dimensions, it lay typically 13% above single crystals' measured values and 50% above polycrystals', and one in ten was off by a factor of 2."}, "notes": ["The crystal is taken as perfectly ordered, and any mixing of its elements on one kind of site, as in a solid solution, would usually lower the conductivity, and greatly if their masses differ widely.", "The conductivity is a mean over directions, for the perfect lattice as it is at 0 K, whether or not that survives to this temperature.", "The force constants were fitted to the forces in 128 randomly displaced supercells, with Born charges found by perturbation theory with r²SCAN.", "The strongest bonds set the cubic forces' share, which says little of a loosely held atom.", "The carriers' medians are weighted by the heat that each mode carries, and that of the free path needn't be the product of the other two. These medians follow whichever modes still carry the heat, so more scattering can raise them.", "Branches are counted from the lowest at each wavevector.", "The phonons' mesh has 729 wavevectors, and a listed mode's share of the heat is that of all its equivalent wavevectors together. The modes nearest Γ also stand for the longer waves that the mesh misses, so their shares, and those of the lowest frequencies, depend on the mesh. The four-phonon rates are sampled at random, so the lifetime and share of a mode that is scattered mostly that way can be far off.", "Tunnelling between branches is in the conductivity, and is left out of the shares of the heat and of the medians.", "An element's sites are numbered in the order in which the structure lists them.", "Wavevectors q are in the reciprocal axes of the conventional cell.", "The remaining notes are on the crystal's structure and ground state.", "The gap in r²SCAN+rVV10 is typically 20 to 30% too narrow, by our tests."], "values": {"conductivity_W_per_m_K": 2.1, "conductivity_by_axis_W_per_m_K": {"a": 2.1, "b": 2.1, "c": 2.2}, "isotopically_pure_conductivity_W_per_m_K": 2.2, "conductivity_in_100_nm_grains_W_per_m_K": 1.5, "conductivity_by_axis_within_one_100_nm_grain_W_per_m_K": {"a": 1.5, "b": 1.5, "c": 1.5}, "frequency_below_which_heat_is_carried_in_100_nm_grains_cm-1": {"50%": 43, "90%": 120}, "percent_of_heat_by_the_lowest_three_branches_in_100_nm_grains": 70, "lattice_thermal_diffusivity_mm2_per_s": 1.4, "isochoric_heat_capacity_MJ_per_m3_K": 1.55, "heat_carriers": {"median_free_path_nm": 34, "median_speed_km_per_s": 2.0, "median_lifetime_ps": 16, "percent_of_heat_capacity_that_carries_half_the_heat": 0.86}, "frequency_below_which_heat_is_carried_cm-1": {"50%": 34, "90%": 104}, "percent_of_heat_by_frequency_cm-1": {"0 to 20": 18, "20 to 40": 42, "40 to 60": 19, "60 to 80": 5, "80 to 100": 5, "100 to 120": 4, "120 to 140": 1, "140 to 160": 1, "over 160": 4}, "percent_of_heat_by_branch": {"1": 29, "2": 34, "3": 17, "4": 1, "5": 1, "6": 1, "7 to 33": 16}, "modes_that_carry_the_most_heat": [{"branch": 2, "at": "q = (1/9, 0, 0)", "equivalent_wavevectors": 6, "frequency_cm-1": 14, "speed_km_per_s": 2.3, "lifetime_ps": 83, "percent_of_heat": 4.7}, {"branch": 1, "at": "q = (1/9, 0, 0)", "equivalent_wavevectors": 6, "frequency_cm-1": 13, "speed_km_per_s": 2.1, "lifetime_ps": 88, "percent_of_heat": 4.3}, {"branch": 3, "at": "q = (1/9, 0, 0)", "equivalent_wavevectors": 6, "frequency_cm-1": 24, "speed_km_per_s": 3.8, "lifetime_ps": 28, "percent_of_heat": 4.3}, {"branch": 2, "at": "q = (1/9, 0, 1/3)", "equivalent_wavevectors": 6, "frequency_cm-1": 20, "speed_km_per_s": 2.4, "lifetime_ps": 48, "percent_of_heat": 2.7}, {"branch": 2, "at": "q = (0, 1/9, 1/3)", "equivalent_wavevectors": 6, "frequency_cm-1": 20, "speed_km_per_s": 2.5, "lifetime_ps": 44, "percent_of_heat": 2.5}, {"branch": 3, "at": "q = (0, 0, 1/3)", "equivalent_wavevectors": 2, "frequency_cm-1": 27, "speed_km_per_s": 4.6, "lifetime_ps": 28, "percent_of_heat": 2.2}, {"branch": 3, "at": "q = (0, 1/9, 1/3)", "equivalent_wavevectors": 6, "frequency_cm-1": 33, "speed_km_per_s": 3.8, "lifetime_ps": 16, "percent_of_heat": 2.1}, {"branch": 3, "at": "q = (1/9, 0, 1/3)", "equivalent_wavevectors": 6, "frequency_cm-1": 33, "speed_km_per_s": 3.8, "lifetime_ps": 16, "percent_of_heat": 2.1}], "heat_capacity_weighted_anharmonic_linewidth_percent_of_frequency": 2.9, "cubic_forces_at_classical_thermal_displacements_percent_of_harmonic": 28, "four_phonon_percent_of_heat_carrying_phonons_scattering": 16, "tunnelling_percent_of_conductivity": 8}, "structure": {"cell": {"a": 7.109, "c": 19.646}, "sites": [["Mg", "9b", 0.0048, 0.3133, 0], ["Al", "3a", 0, 0, 0.1686], ["Al", "3a", 0, 0, 0.5046], ["Se", "3a", 0, 0, 0.2907], ["Se", "3a", 0, 0, 0.6276], ["Se", "3a", 0, 0, 0.9449], ["Se", "9b", 0.0251, 0.3348, 0.1315]], "relaxed_in": "r²SCAN+rVV10", "starting_structure": "a calculated one, made by putting other elements into a structure from the Materials Project or the Crystallography Open Database and relaxing it with the learned potential PET-OMat"}, "ground_state": {"method": "r²SCAN+rVV10", "program": "dft", "energy_above_hull_meV_per_atom": 49, "magnetic_order": "none"}, "notes_on_the_results": {"notes": ["The conductivity would be 19% higher without four-phonon scattering, and 1% lower in the relaxation-time approximation.", "Our own correction for the longest sound waves, which phono3py's mesh samples poorly, gives 13% of the conductivity.", "The grains' walls are taken to scatter every phonon. The conductivity in grains includes 0.17 W/(m K) of tunnelling, which was calculated again with the walls' scattering added to the modes' widths. The values by axis within one grain include tunnelling.", "Tunnelling isn't calculated again for the mean values without four-phonon scattering and with one isotope of each element, but is held at 0.17 W/(m K).", "By the fitted force constants, the lowest optical mode at Γ is 58 cm⁻¹, moving the atoms mostly perpendicular to c, with 80% of its kinetic energy on Se (47% on Se4 and 23% on Se3) and 13% on Mg; and the lowest mode of the waves that double the cell, at q = (0, 0, 3/2), is 40 cm⁻¹, moving the atoms mostly perpendicular to c, with 80% of its kinetic energy on Se (43% on Se4 and 13% on Se1) and 11% on Mg. Under 40 cm⁻¹ the fit can be off by tens of cm⁻¹, and can hide a weak instability. A mode can be low because its atoms are heavy, so these shares needn't show which atom is held most loosely.", "A separate calculation of its harmonic spectrum, by frozen waves, found no imaginary mode at its own wavevectors."]}, "run_times": {"this_property": ["Drawing of randomly displaced supercells: 2 s on 4 vCPUs (AMD EPYC).", "r²SCAN+rVV10 single point, 102 runs: from 22 s (33 atoms, 9 k-points) to 4.0 min (44 atoms, 12 k-points) on 4 vCPUs, summing to 1.7 h.", "r²SCAN+rVV10 single point, 16 runs (55 atoms): from 3 s (2×2×2 k-mesh) to 4 s (9 k-points) on one H100 GPU, summing to 54 s.", "r²SCAN+rVV10 single point, 14 runs: from 7 s (55 atoms, 6 k-points) to 24 s (55 atoms, 9 k-points) on 16 vCPUs, summing to 3.4 min.", "r²SCAN DFPT permittivity and Born charges with their ground state (11 atoms, 4×4×4 k-mesh, further k-points of its own for the field's response): 78 s on 4 vCPUs (Intel Xeon 6975P-C).", "phono3py and FourPhonon, phonon Boltzmann transport with three-phonon scattering and randomly sampled four-phonon processes, after a fit of force constants to given forces (11 atoms, 729 three-phonon q-points): 4.0 min on 16 vCPUs (AMD EPYC).", "Together these used 9.0 vCPU-hours and 54 s of an H100."]}}